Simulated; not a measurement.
{"formula": "NaLi2MnH6", "space_group": "R3", "property": "magnetic ground state among collinear orders", "method": {"name": "r²SCAN", "program": "dft", "known_error": "On insulators without a U in our tests, it told rightly whether a magnet has a net moment or is an antiferromagnet in 124 of 135, missed measured ordered moments by 0.4 μB on average, and gave an order to 9 of 22 that really have none. Its competing phases and elements may have used any of our builds. Put on one zero, their energies agreed within 0.13 meV per atom in nine of ten, but about one magnetic run in fifty ended in another state."}, "notes": ["The moments are spins alone, and a site's is that within a sphere whose radius is about 0.4 of its atom's shortest bond."], "caution": "Some of these results are doubtful; see the notes after them.", "values": {"magnetic_order": "ferromagnetic", "kind_of_order_is_decided_in_this_method": false, "net_moment_μB_per_formula_unit": 2.0, "magnetisation_T": 0.26, "site_moments_μB": {"Mn": 1.5}, "list_of_orders_from_another_structure_or_filling": [{"order": "spins opposed in 2/3 of the Mn–Mn pairs at 4.86 Å and 1/3 at 5.19 Å", "energy_meV_per_magnetic_atom": -136}, {"order": "spins opposed in 2/3 of the Mn–Mn pairs at 4.86 Å and 2/3 at 5.19 Å", "energy_meV_per_magnetic_atom": -133}, {"order": "parallel spins", "energy_meV_per_magnetic_atom": 0}, {"order": "spins opposed in none of the Mn–Mn pairs at 4.86 Å and all at 5.19 Å", "energy_meV_per_magnetic_atom": 53}]}, "structure": {"cell": {"a": 4.88, "c": 13.113}, "sites": [["Na", "3a", 0, 0, 0], ["Li", "3a", 0, 0, 0.2244], ["Li", "3a", 0, 0, 0.7559], ["Mn", "3a", 0, 0, 0.5462], ["H", "9b", 0.0421, 0.3724, 0.1477], ["H", "9b", 0.1195, 0.7313, 0.2932]], "relaxed_in": "r²SCAN", "starting_structure": "a calculated one from the Alexandria database"}, "ground_state": {"method": "r²SCAN", "program": "dft", "energy_above_hull_meV_per_atom": 44}, "notes_on_the_results": {"notes": ["Opposed spins lay about as low or lower in the rougher runs, and that order may not have been relaxed in the structure by which parallel spins then gained, so the kind of order isn't decided.", "By their coarse meshes of k-points, the list's energies can be several meV off.", "This is the lowest state found from nine collinear starts. The list's distances and energies, per Mn, are from rougher runs with fewer k-points, on the structure to which parallel spins first relaxed. With the two compared states relaxed and with the full k-points, the best other state lies 1.8 meV per Mn higher. The list leaves out the state without moments, which lies at +1464. In the list, the states at 0 and +53 are metals.", "Parallel spins gain 168 meV per Mn by a distortion that changes the crystal's symmetry, to which an opposed order led, and the comparison allows for that.", "A distortion to a lower symmetry strains the crystal by up to 1.6% and shifts atoms by up to 0.07 Å, which is averaged out in the structure that is given.", "The list is from before parallel spins gained 168 meV per Mn, so its differences hold much of that gain, and aren't couplings of the spins.", "Without a U, the gap in r²SCAN of a compound with moments on an open d shell can be several times too narrow."]}}